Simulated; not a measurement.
{"formula": "Ca4ScNb3N8", "space_group": "R-3m", "property": "relaxed structure and formation energy", "method": {"name": "r²SCAN", "program": "dft", "known_error": "On compounds other than oxides and halides in our tests, it missed measured formation enthalpies by 0.06 eV per atom and volumes by 1.6% on average. Its competing phases and elements may have used any of our builds. Put on one zero, their energies agreed within 0.13 meV per atom in nine of ten, but about one magnetic run in fifty ended in another state."}, "notes": ["A learned potential took the relaxation's first steps, and DFT finished it. No distortion of lower symmetry was looked for, except any that an order of spins or orbitals brings, so the crystal may be unstable against one.", "The hull is built from a list of measured and predicted phases of these elements, in the same method. Most of those were relaxed by a learned potential and then loosely by DFT, which in a few left the potential's cell as it was.", "In our tests the cohesive energies of 22 transition metals missed by 0.4 eV per atom on average, and a compound carries its elements' errors in proportion.", "The states at the Fermi level are averaged over about 0.1 eV.", "A label such as Ca1 counts that element's sites, in the structure's order.", "The formation energy is relative to fcc Ca, hcp Sc (ferromagnetic in r²SCAN, unlike the real metal; the moments lower that metal by about 40 meV per Sc atom), bcc Nb and N₂ molecules.", "Our list of phases has no other structure of this formula, so none was compared."], "structure": {"cell": {"a": 6.398, "c": 16.588}, "sites": [["Ca", "3a", 0, 0, 0], ["Ca", "9e", 0.5, 0, 0], ["Sc", "3b", 0, 0, 0.5], ["Nb", "9d", 0.5, 0, 0.5], ["N", "6c", 0, 0, 0.2383], ["N", "18h", 0.1617, 0.8383, 0.0962]], "relaxed_in": "r²SCAN", "before_relaxation": {"source": "a calculated one from the Alexandria database", "space_group": "R-3m", "cell": {"a": 6.443, "c": 16.69}, "sites": [["Ca", "3a", 0, 0, 0], ["Ca", "9e", 0.5, 0, 0], ["Sc", "3b", 0, 0, 0.5], ["Nb", "9d", 0.5, 0, 0.5], ["N", "6c", 0, 0, 0.2391], ["N", "18h", 0.1622, 0.8378, 0.0957]]}}, "values": {"formation_energy_eV_per_atom": -1.49, "energy_above_hull_meV_per_atom": 39, "cohesive_energy_eV_per_atom": 5.86, "band_gap_eV": 0.0, "states_at_fermi_level_per_eV_per_atom": 0.22, "unenhanced_sommerfeld_coefficient_mJ_per_K2_per_mol_of_atoms": 0.51, "density_g_per_cm3": 5.05, "volume_Å3_per_atom": 12.25, "magnetic_order": "none", "dimensions_of_bonding": 3, "is_polar": false, "nearest_neighbours_Å": {"Nb–N": 2.16, "Sc–N": 2.23, "Ca–N": 2.4}, "neighbours": {"Ca1": "6 N at 2.40 Å [CaN₆ octahedron, angles 81 to 99°]", "Ca2": "6 N (2 at 2.43 and 4 at 2.46 Å) [CaN₆ octahedron, angles 82 to 98°]", "Sc": "6 N at 2.23 Å and 6 Nb at 3.20 Å [ScN₆ octahedron, angles 85 to 95°]", "Nb": "6 N (4 at 2.16 and 2 at 2.20 Å), 4 Nb at 3.20 Å and 2 Sc at 3.20 Å [NbN₆ octahedron, angles 86 to 94°]", "N1": "3 Nb at 2.20 Å and 3 Ca at 2.43 Å", "N2": "2 Nb at 2.16 Å, 1 Sc at 2.23 Å and 3 Ca (1 at 2.40 and 2 at 2.46 Å)"}, "shortest_distances_of_other_pairs_Å": {"Ca–Ca": 3.2, "Ca–Sc": 3.32, "Ca–Nb": 3.32}, "lowest_mixture_of_other_formulas": [{"formula": "Ca2NbN3", "space_group": "Cmc2_1", "share_of_atoms": 0.75, "formation_energy_eV_per_atom": -1.413, "structure_is_from": "our own calculations"}, {"formula": "ScNbN2", "space_group": "P6_3/mmc", "share_of_atoms": 0.25, "formation_energy_eV_per_atom": -1.874, "structure_is_by_analogy": true}], "energy_above_that_mixture_meV_per_atom": 39}, "notes_on_the_results": {"notes": ["Through its 6 N, Ca1 shares edges with 6 Ca and 6 Nb, and corners with 6 Sc. Through its 6 N, Ca2 shares edges with 6 Ca, 2 Sc and 4 Nb, and corners with 6 Nb. Through its 6 N, Sc shares edges with 6 Ca and 6 Nb, and corners with 6 Ca. Through its 6 N, Nb shares edges with 6 Ca, 2 Sc and 4 Nb, and corners with 6 Ca.", "No lower state came from starting with parallel spins."]}, "run_times": {"relaxation_and_ground_state": ["The learned potential PET-MAD, first guess at the structure, which DFT may not use (16 atoms): 11 s on 4 vCPUs (AMD EPYC).", "r²SCAN single point, 4 runs (16 atoms): from 10 s (196 k-points, light settings) to 24 s (196 k-points, spin-polarised, light settings) on 4 vCPUs (AMD EPYC), summing to 71 s.", "r²SCAN single point (16 atoms, 11×11×11 k-mesh): 13 s on 16 vCPUs (AMD EPYC).", "r²SCAN relaxation (16 atoms, 6×6×6 k-mesh, 4 steps): 8 s on 16 vCPUs (AMD EPYC).", "r²SCAN single point with band energies (16 atoms, 6×6×6 k-mesh, bands at 162 k-points): 11 s on 16 vCPUs (AMD EPYC).", "Together these used 14 vCPU-minutes."]}}